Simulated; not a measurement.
{"series": "The hops that limit the travel of guests with a vacancy of Zn in zinc-blende ZnS, at the charge -3", "what_changes": "the guest", "about": "These values are gathered from the members' own records, and the series may have further members that aren't given here. A pair of members is compared in the methods that have both. The methods disagree on it if two put it in opposite orders, each by more than any stated margin, and it's otherwise too close to tell if one is within that margin. Signs are counted likewise. A percentage is null where the mean size is within the margin. Agreement between methods doesn't show that they're right.", "quantities": [{"quantity": "the migration volume, in Å³", "methods_and_checks": ["Plane-wave PAW DFT, from supercells' stresses, with each method on its own lattice. This kind missed its check against measurements. The main methods missed five measured migration volumes, all small, by 93% of their mean size on average. Only one was in a host with a gap, germanium, where r²SCAN has the right sign but over twice the size. No saddle's anisotropy was checked. A migration volume can depend on the supercell's size, mostly in oxides and Ge. In r²SCAN a larger supercell changed 13 of 77 migration volumes by over 10% and 0.5 Å³, with a median of 19% among those. Ten of them were among the 32 in oxides, and two among the five in Ge."], "members": [{"member": "Cu on a site of Zn paired with a vacancy of Zn", "note": "The atom that moves most is Zn. The guest and the vacancy have formal charges of one sign, so the pair may not stay together.", "r²SCAN": -1.1, "HSE06": -1.3, "PBEsol": -0.9}, {"member": "Li on a site of Zn paired with a vacancy of Zn", "note": "The atom that moves most is Zn. The guest and the vacancy have formal charges of one sign, so the pair may not stay together.", "r²SCAN": -1.4, "HSE06": -1.4, "PBEsol": -1.5}], "agreement": {"margin": 0.7, "all methods": {"on_each_member's_sign": {"agree": 2, "disagree": 0}, "on_each_pair's_order": {"agree": 0, "disagree": 0, "too_close_to_tell": 1}}, "HSE06 against r²SCAN": {"on_each_member's_sign": {"agree": 2, "disagree": 0}, "on_each_pair's_order": {"agree": 0, "disagree": 0, "too_close_to_tell": 1}, "mean_difference": -0.1, "mean_absolute_difference_as_percent_of_the_mean_size": 8.0, "mean_absolute_difference_in_changes_between_members_as_percent_of_their_mean_size": null}, "PBEsol against r²SCAN": {"on_each_member's_sign": {"agree": 2, "disagree": 0}, "on_each_pair's_order": {"agree": 0, "disagree": 0, "too_close_to_tell": 1}, "mean_difference": 0.05, "mean_absolute_difference_as_percent_of_the_mean_size": 12.0, "mean_absolute_difference_in_changes_between_members_as_percent_of_their_mean_size": null}}}]}